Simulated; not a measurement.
{"formula": "ZnBeSe2", "space_group": "P-4m2", "property": "second-order optical susceptibility", "method": {"name": "r²SCAN perturbation theory to third order, for the electrons at low frequency with the ions held", "program": "The DFT code, with our own scripts for the figures over directions", "known_error": "In our tests on 17 crystals with gaps over 1.5 eV in r²SCAN, a main entry was typically 15% from the one measured with infrared light and at worst 3 times it, in NaNO₂, and small entries were far rougher."}, "notes": ["The response has local fields but no excitons, and keeps r²SCAN's own gap, which is about 3.0 eV on its k-mesh, though a mesh can miss the band edges.", "d is half of χ⁽²⁾, in Voigt's notation with x, y and z along a, b and c. Symmetry, and Kleinman's at low frequency, gives the entries that aren't listed, and all change sign in the inverted crystal.", "A powder's d is Kurtz and Perry's root mean square over orientations, which ignores phase matching. The largest d is a size, without its sign.", "Miller's ratio is the powder's d over the cube of the mean linear susceptibility.", "A direction in square brackets is a lattice vector's.", "The remaining notes are on the crystal's structure and ground state.", "The gap in r²SCAN is typically 20 to 30% too narrow, by our tests."], "values": {"powder_d_pm_per_V": 8.0, "largest_d_with_pump_and_harmonic_polarised_alike_pm_per_V": 10.9, "light_polarised_for_that_d": "along [201]", "d_pm_per_V": {"d31": -9.47}, "refractive_indices_for_light_polarised": {"across c": 2.437, "along c": 2.458}, "miller_ratio_pm_per_V": 0.065}, "structure": {"cell": {"a": 3.812, "c": 5.469}, "sites": [["Zn", "1a", 0, 0, 0], ["Be", "1c", 0.5, 0.5, 0.5], ["Se", "2g", 0, 0.5, 0.275]], "relaxed_in": "r²SCAN", "starting_structure": "a calculated one from the Open Quantum Materials Database"}, "ground_state": {"method": "r²SCAN", "program": "dft", "energy_above_hull_meV_per_atom": 27, "magnetic_order": "none"}, "run_times": {"this_property": ["r²SCAN DFPT Raman tensors and χ⁽²⁾ with their ground state (4 atoms, 48 k-points, 486-point k-mesh for the density and further k-points of its own for the field's response): 39 s on 16 vCPUs (AMD EPYC)."]}}